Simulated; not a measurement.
{"formula": "Ti3Zn", "space_group": "I4/mmm", "property": "optical response and colour of a metal", "method": {"name": "r²SCAN", "program": "dft", "known_error": "In our tests on 21 metals, its reflectance near 633 nm missed the measured one by 4 percentage points in the median, but by 19 to 28 in copper, TiN and AuAl₂, and in an earlier test by 38 in VN."}, "notes": ["The spectrum is that of independent particles, without local fields or spin–orbit coupling. The free electrons' damping isn't calculated, but taken as 0.1 eV. The transitions between bands are smeared by 0.1 eV, and their lifetimes, which would smooth peaks and dips, are left out.", "A reflectance is a flat surface's at normal incidence, and the colour is that of its mirror reflection in daylight. They and ε are means over polarisations. The film is free-standing and has that mean ε, and the sunlight is AM1.5G. The sphere is far smaller than the wavelength, and a value for a range is a mean over photon energy. The dip is the lowest clear local minimum from 390 to 750 nm, and its place is only rough.", "These are the figures of the magnetic order that is given, and can change much with that order. The plasma energy and colour can be far off if the moments are false. Its magnetic order, with its orbitals, has less symmetry than the structure, and so adds to any difference between polarisations. Domains, or warmth, would average that part out.", "The lowest plasmon is taken as the first energy at which ε₁ rises through zero with an ε₂ under 2, or under 5 if that zero is sharp. The strongest peak of energy loss can lie far higher. Over 8 eV ε₁ often grazes zero, so the plasmon can be many eV wide, and another zero could have counted. Its energy hasn't been tested against measurement."], "caution": "The crystal's structure or ground state is in some doubt; see the notes after the results.", "structure": {"cell": {"a": 3.928, "c": 8.397}, "sites": [["Ti", "2a", 0, 0, 0], ["Ti", "4d", 0, 0.5, 0.25], ["Zn", "2b", 0, 0, 0.5]], "relaxed_in": "r²SCAN", "starting_structure": "a calculated one from the Open Quantum Materials Database"}, "values": {"unscreened_plasma_energy_of_free_electrons_eV": 2.7, "polarisation_of_plasmon_and_onset": "across c", "lowest_plasmon_eV": 15.64, "interband_onset_eV": null, "reflectance_percent": {"450 nm": 53, "550 nm": 58, "633 nm": 60, "650 nm": 59}, "permittivity_at_633_nm": {"ε1": -2.5, "ε2": 27}, "dip_in_reflectance": {"wavelength_nm": 460, "reflectance_percent": 53}, "interband_ε2": {"0.5 eV": 67, "0.75 eV": 50, "1 eV": 44, "1.25 eV": 35, "1.5 eV": 31, "2 eV": 26, "3 eV": 19, "5 eV": 6.2}, "plasmonic_quality_−ε1/ε2_at_633_nm": 0.09, "colour_CIELAB": {"L*": 80, "a*": 2, "b*": 4, "C*": 4}, "sunlight_absorbed_by_an_opaque_piece_percent": 40, "daylight_through_a_10_nm_film_percent": 21, "width_of_hyperbolic_range_eV": null, "absorption_of_a_small_sphere_in_water_um2_per_um3": {"400 to 700 nm": 13, "700 to 1350 nm": 4.3}, "mean_interband_ε2_from_800_to_2500_nm": 44}, "ground_state": {"method": "r²SCAN", "program": "dft", "energy_above_hull_meV_per_atom": 28, "magnetic_order": "antiferromagnetic"}, "notes_on_the_results": {"notes": ["The free electrons' plasma energy is 2.70 eV (2.9 across c and 2.3 along c). The plasmon is given for light polarised across c, where the crystal conducts best. That polarisation's ε₁ first rises through zero at 2.40 eV, but with an ε₂ of 14 that is too damped to count as a plasmon. The lowest zero that is sharp, or has little loss, is the plasmon at 15.64 eV. By axis, the lowest plasmons are: none under 8 eV (a zero at 2.40 eV is too damped) across c and 6.10 eV (a zero at 0.33 eV is too damped) along c.", "Up to 8 eV, the mean ε₂ of the transitions between bands has a local peak of 9.1 at 6.6 eV. For light polarised across c, the ε₂ of the transitions between bands is already over 1 at 0.3 eV, the lowest energy that is looked at, so no onset is given. A clear window, in which it stays under 1 just above the plasmon, is looked for only where the plasmon lies under 5 eV.", "At 633 nm, depending on the polarisation, the reflectance runs from 57 to 62%, a contrast of 5 points.", "The absorption of a small sphere of it in water has no strong, clear peak between 0.5 and 5 eV, but rises to 88 μm² per μm³ by 5 eV. The sphere's plasmon needs ε₁ near −3.5 and a small ε₂.", "From 0.33 eV to 1.93 eV, ε₁ is negative for one polarisation and positive for another, and that is the widest of several such stretches. But to count as hyperbolic it has to be larger in size than ε₂ in both, and no such range is 0.05 eV wide. Within that stretch it comes nearest at 0.42 eV, where ε is −14 + 96i across c and 13 + 62i along c.", "The order of its spins splits polarisations that the structure makes alike, so its contrast between polarisations and any hyperbolic range may owe something to that order, and aren't given as values.", "The remaining notes are on the crystal's structure and ground state.", "Another structure of this formula, one built by analogy with a form of Ti₃Hg, in space group Pm-3n, lies 18 meV per atom below the crystal.", "DFT often gives a metal weak moments that the real one lacks, so this one's may not be real.", "In its magnetic order, a distortion strains the crystal by up to 0.8% and shifts atoms by up to 0.01 Å, which is averaged out in the structure that is given."]}, "run_times": {"this_property": ["r²SCAN single point with independent-particle optics (8 atoms, 1,600 k-points, 800-point k-mesh for the optics, 119 bands, k·p interpolation between the k-points, spin-polarised): 79 s on 16 vCPUs (AMD EPYC)."]}}